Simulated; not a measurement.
{"formula": "Cs2Na2ZrTe4", "space_group": "C222", "property": "relaxed structure and formation energy", "method": {"name": "r²SCAN+rVV10", "program": "dft"}, "notes": ["A learned potential took the relaxation's first steps, and DFT finished it. No distortion of lower symmetry was looked for, except any that an order of spins or orbitals brings, so the crystal may be unstable against one.", "The values with spin–orbit coupling rest on a further run, with no atom moved. All the others leave it out.", "The hull is built from a list of measured and predicted phases of these elements, in the same method. Most of those were relaxed by a learned potential and then loosely by DFT, which in a few left the potential's cell as it was.", "In our tests the cohesive energies of 22 transition metals missed by 0.4 eV per atom on average, and a compound carries its elements' errors in proportion.", "A label such as Na1 counts that element's sites, in the structure's order.", "The formation energy is relative to bcc Cs, bcc Na, ω-Zr (lower in r²SCAN+rVV10 than its usual form) and trigonal Te.", "Our list of phases has no other structure of this formula, so none was compared.", "The gap in r²SCAN+rVV10 is typically 20 to 30% too narrow, by our tests."], "values": {"formation_energy_eV_per_atom": -1.183, "energy_above_hull_meV_per_atom": 32, "cohesive_energy_eV_per_atom": 3.39, "band_gap_eV": 2.06, "gap_is_direct": true, "least_direct_gap_eV": 2.06, "density_g_per_cm3": 3.95, "volume_Å3_per_atom": 42.64, "magnetic_order": "none", "formation_energy_with_spin_orbit_eV_per_atom": -1.178, "band_gap_with_spin_orbit_eV": 2.02, "least_direct_gap_with_spin_orbit_eV": 2.02, "dimensions_of_bonding": 3, "is_polar": false, "nearest_neighbours_Å": {"Zr–Te": 2.76, "Na–Te": 3.03, "Cs–Te": 3.99}, "neighbours": {"Cs": "8 Te at 3.99 to 4.37 Å [distorted CsTe₈ cube]", "Na1": "4 Te at 3.04 Å [NaTe₄ tetrahedron, angles 97 to 119°]", "Na2": "4 Te at 3.03 Å and 2 Zr at 3.55 Å [NaTe₄ tetrahedron, angles 98 to 118°]", "Zr": "4 Te at 2.76 Å and 4 Na (2 at 3.55 and 2 at 3.59 Å) [ZrTe₄ tetrahedron]", "Te": "1 Zr at 2.76 Å, 2 Na at 3.03 and 3.04 Å and 4 Cs at 3.99 to 4.37 Å"}, "lowest_mixture_of_other_formulas": [{"formula": "Cs2ZrTe3", "space_group": "P2_1/c", "share_of_atoms": 0.667, "formation_energy_eV_per_atom": -1.27, "structure_is_by_analogy": true}, {"formula": "Na2Te", "space_group": "Fm-3m", "share_of_atoms": 0.333, "formation_energy_eV_per_atom": -1.104, "structure_is_from": "the Materials Project"}], "energy_above_that_mixture_meV_per_atom": 32}, "structure": {"cell": {"a": 7.18, "b": 15.061, "c": 7.098}, "sites": [["Cs", "4k", 0.25, 0.25, 0.2661], ["Na", "2a", 0, 0, 0], ["Na", "2c", 0.5, 0, 0.5], ["Zr", "2b", 0, 0.5, 0], ["Te", "8l", 0.2187, 0.3901, 0.7816]], "relaxed_in": "r²SCAN+rVV10", "before_relaxation": {"source": "a calculated one, made by putting other elements into a structure from the Materials Project or the Crystallography Open Database and relaxing it with the learned potential PET-OMat", "space_group": "C222", "cell": {"a": 7.298, "b": 15.525, "c": 7.273}, "sites": [["Cs", "4k", 0.25, 0.25, 0.2547], ["Na", "2a", 0, 0, 0], ["Na", "2c", 0.5, 0, 0.5], ["Zr", "2b", 0, 0.5, 0], ["Te", "8l", 0.2145, 0.392, 0.7857]]}}, "notes_on_the_results": {"notes": ["Through its 4 Te, each Na shares edges with 2 Zr, and corners with 4 Na (Na–Te–Na 113°). Through its 4 Te, Zr shares edges with 4 Na. That count leaves out Cs.", "No moments survive from a start with parallel spins.", "The band gap is direct, at the zone-boundary point k = (0, 0, 0.5). Here k is in the reciprocal axes of the conventional cell."], "on_the_method": {"known_error": "On compounds with a large volume per atom in our tests, it missed measured formation enthalpies by 0.06 eV per atom and volumes by 1.7% on average. Its competing phases and elements may have used any of our builds. Put on one zero, their energies agreed within 0.13 meV per atom in nine of ten, but about one magnetic run in fifty ended in another state."}}, "run_times": {"relaxation_and_ground_state": ["r²SCAN+rVV10 single point, 2 runs (9 atoms): 9 s (16 k-points) and 19 s (36 k-points, spin-polarised) on 4 vCPUs (Intel Xeon).", "r²SCAN+rVV10 relaxation (9 atoms, 36 k-points, 6 steps): 27 s on 4 vCPUs (Intel Xeon).", "r²SCAN+rVV10 relaxation (9 atoms, 120 k-points, 2 steps): 15 s on 16 vCPUs (Intel Xeon).", "r²SCAN+rVV10 single point with band energies, 2 runs (9 atoms, 36 k-points): 15 s (bands at 4 k-points) and 31 s (bands at 33 k-points) on 4 vCPUs (Intel Xeon).", "r²SCAN+rVV10+SOC single point with band energies (9 atoms, 16 k-points, bands at 10 k-points): 15 s on 16 vCPUs (Intel Xeon).", "Together these used 15 vCPU-minutes."]}}